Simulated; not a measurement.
{"formula": "LiInSe2", "space_group": "Pna2_1", "property": "point defect", "of": {"defect": "Sn on In's site"}, "method": {"name": "HSE06 supercell at one k-point, with the atoms held where r²SCAN+rVV10 left them after a search in PBEsol, and corrected for its size", "program": "VASP 6.6.1, with our DFT code for the band gap and the permittivities, and pydefect 0.10.1 for the correction"}, "notes": ["Charges from +1 to −1 were calculated, in a supercell of 48 atoms whose images lie 9.9 Å apart. There, at one mean-value k-point, away from Γ, VASP relaxed twelve defect structures with PBEsol, and then, with r²SCAN+rVV10, the best at each charge that the defect held. A relaxation stops, often at its first step in the second functional, once it is predicted to gain under 4 meV more in the first or 8 meV in the second, and that gain is counted. One that runs out of steps may have up to 50 meV left. The size correction (after Kumagai and Oba) uses a static permittivity of 7.5 to 8.4 by axis.", "Only the nearest neighbours are listed, so longer bonds may be left out.", "The remaining notes are on the crystal's structure and ground state.", "The gap in r²SCAN+rVV10 is typically 20 to 30% too narrow, by our tests."], "caution": "Some of these results are doubtful; see the notes after them.", "values": {"host_band_gap_eV": 2.66, "stable_charges": null, "transition_levels": [{"charges": "+1/0", "above_valence_band_eV": null, "below_conduction_band_eV": null}, {"charges": "0/-1", "above_valence_band_eV": null, "below_conduction_band_eV": null}]}, "structure": {"cell": {"a": 7.22, "b": 8.419, "c": 6.824}, "sites": [["Li", "4a", 0.0872, 0.1233, 0], ["In", "4a", 0.0802, 0.6257, 0.0019], ["Se", "4a", 0.0811, 0.6307, 0.3823], ["Se", "4a", 0.0824, 0.121, 0.3722]], "relaxed_in": "r²SCAN+rVV10", "starting_structure": "a calculated one from the Materials Project"}, "ground_state": {"method": "r²SCAN+rVV10", "program": "our DFT code", "energy_above_hull_meV_per_atom": 0, "magnetic_order": "none"}, "notes_on_the_results": {"notes": ["VASP then ran HSE06 on four of the defect's structures and on the perfect cell, with the atoms held. Those are the states that were stable in r²SCAN or might become so, and the hybrid hasn't tested any other charge. The valence-band top is the perfect cell's highest level, moved by r²SCAN's step from its k-point to the true top, and the gap of 2.7 eV is HSE06's by our DFT code.", "As the Fermi level rises through the gap, the defect's charge seems to go from +1 to 0, then −1. (+1/0) isn't settled: at a charge of 0, the study in r²SCAN, with self-interaction taken out, traps its electron, and the hybrid binds it less than that study does, and by under 0.6 eV if at all, on a structure from that study. Whatever that state's energy, the charges +1 and −1 cross 2.09 eV above the valence-band top and 0.56 eV below the conduction-band bottom, so the donor level is at least that deep. (0/−1) isn't settled: at a charge of 0, the study in r²SCAN, with self-interaction taken out, traps its electron, and the hybrid binds it less than that study does, and by under 0.6 eV if at all, on a structure from that study. The charge of −1 may not be stable at all, since the state at a charge of 0 may lie lower.", "Counting from the valence-band top, the study from r²SCAN+rVV10's energies, in the same gap, has (+1/0) at 1.66 eV; (0/−1) unsettled at 2.30 eV. That study's energy at a charge of 0 isn't plain r²SCAN's, whose self-interaction tends to spread a carrier. The trapped electron's energy is taken from its orbital, as calculated in the same structure without that carrier. Not all of that study's levels are settled.", "At a charge of +1, it has 4 Se at 2.55 Å, where In had 4 Se at 2.59 Å. At a charge of −1, it has 4 Se at 2.73 to 3.24 Å, where In had 4 Se at 2.59 Å, and lies 0.3 Å off the site, and one Se atom has moved 1.0 Å away from the defect's site.", "With self-interaction taken out, the study in r²SCAN traps an electron 1.00 eV from the conduction-band bottom, at a charge of 0. Methods can differ by half an eV or more on such a carrier, even on one structure.", "These further numbers aren't settled. A state at a charge of 0 isn't counted, since a carrier is bound less than in r²SCAN with its self-interaction taken out. If it is counted, then by HSE06's own states, at +1, 0 and −1, (+1/0) lies 0.60 eV below the conduction-band bottom, and (0/−1) lies 0.52 eV below the conduction-band bottom.", "HSE06 often makes so wide a gap too narrow, by a few tenths of an eV or, in the widest, by over 2 eV, so levels may lie further from one edge or both than is given, and one just inside the true gap may be missed.", "Another form of this crystal is 1 meV per atom lower, so this one may be unstable to a distortion that this supercell can't hold."], "on_the_method": {"known_error": "Twenty donors' levels were 0.13 eV from measured ones on average, but the eight deeper than 0.1 eV were 0.3 off and the worst 1.2."}}, "run_times": {"this_property": ["Our DFT code, r²SCAN single point, 2 runs (16 atoms): 13 s (24 k-points) and 29 s (96 k-points) on 4 vCPUs (Intel Xeon 6975P-C).", "Our DFT code, r²SCAN single point with band energies, 3 runs (16 atoms): from 15 s (24 k-points, bands at 4 k-points) to 53 s (54 k-points, bands at 4 k-points) on 4 vCPUs (Intel Xeon), summing to 2.0 min.", "Our DFT code, HSE06 single point (16 atoms, 36 k-points): 1.8 min on 16 vCPUs (AMD EPYC).", "Our DFT code, r²SCAN DFPT Γ-point phonons, permittivity and Born charges with their ground state (16 atoms, 36 k-points, further k-points of its own for the field's response): 73 s on 16 vCPUs (AMD EPYC).", "pydefect, finite-size charge corrections, 18 runs: 1 to 4 s each on 4 vCPUs, summing to 42 s.", "Its runs, timed or not, include those on the perfect crystal, and the semilocal search for the defect's structures."]}}